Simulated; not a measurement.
{"material": "TiOs on β-Ga₂O₃(010)", "family": "contacts to zinc oxide and gallium oxide", "design": {"semiconductor": "beta-Ga2O3", "face": "(010)", "contact": "TiOs"}, "name": "TiOs on β-Ga₂O₃(010)", "semiconductor": "beta-Ga2O3", "semiconductor_face": "(010)", "contact": "TiOs", "contact_structure": "relaxed from COD 1537945", "contact_space_group": "Pm-3m", "spin": "none, so any magnetic order is left out", "terminating_element": null, "segregated_element": null, "method": "Periodic cells of alternating semiconductor and contact, each with two interfaces and its own orientation of the contact, which takes the strain. The learned potential PET-MAD chose each cell's endings and arrangement. The DFT code then relaxed all but the semiconductor's middle in r²SCAN (PAW, 480 eV). A barrier joins r²SCAN's Fermi level to the bulk's HSE06 band edges through the electrostatic potential in that middle. It and the interface energy are means of the cell's two interfaces. The interface energy is against the bulk semiconductor and the strained contact, whose strain energy is the learned potential's, at the chemical potentials given, which are in the middle of any range that is left free, and against the pure element for any added atoms. That with no reservoir has each cell at the potentials that favour it least, of those that the two crystals allow. A relaxation has settled once its forces are under 0.12 eV/Å and the next step promises under 0.03 eV, or once they are under 0.35 eV/Å and two steps have gained under 0.03 eV.", "check_against_measurements": {"summary": "This method failed its comparison with measurements on such contacts. Against published electron barriers of 28 contacts on ZnO and β-Ga₂O₃, it was 0.57 eV off (root mean square), and 0.28 eV too low on average. The difference between two contacts was 0.75 eV off, which is worse than the 0.25 eV of predicting none, as it makes barriers vary with the metal far more than measured ones do. Compounds and interface energies are unchecked. That comparison came before the search was made to favour stoichiometric faces, and a rerun of most of its cases was still worse than predicting none. The calculated gaps of ZnO and β-Ga₂O₃ are only 2.50 and 4.19 eV, against a measured 3.35 (as quoted in Allen's thesis, University of Canterbury, 2008) and 4.88 (as quoted by Mock et al., Physical Review B 96, 245205, 2017), so hole barriers are probably too low. So these values are this method's, and aren't known to be a real contact's.", "properties": {}}, "notes": ["every interface is clean and at 0 K; the search lets the outer 3 to 4 Å of each crystal mix, which for a reactive metal can take up most or all of the contact, as that may be only 11 Å thick", "the search is short and can miss the lowest arrangement, and the barriers have no image lowering or band bending", "the k-mesh is shifted to leave out the zone's centre, so states at a band's very edge aren't sampled; a negative barrier means that the Fermi level lies in the band, and its size is rough", "in choosing the cells, any more or less O than a stoichiometric face has was priced at whichever end of the semiconductor's range of chemical potentials favours it least"], "caution": "Some of these results are doubtful; see the notes after them.", "electron_barrier_eV": 0.02, "hole_barrier_eV": 4.17, "hse06_band_gap_eV": 4.19, "interface_energy_J_per_m2": -0.98, "interface_energy_with_no_reservoir_J_per_m2": 1.48, "values_are": "means over the cells", "cells_without_a_result": 0, "barrier_standard_error_eV": 0.27, "barrier_standard_error_is": "from the 0.27 eV by which such a contact's cells usually scatter", "chemical_potentials_against_the_elements_eV": {"Ga": -2.61, "O": -1.74, "Ti": -0.81, "Os": -0.81}, "cells": [{"contact_face": "(100)", "contact_strains_percent": [-3.4, -5.7], "area_angstrom2": 69.1, "formula": "Ga60O98Os32Ti41", "electron_barrier_eV": 0.02, "hole_barrier_eV": 4.17, "interface_energy_J_per_m2": -0.98, "k_mesh": [6, 2, 1], "largest_force_eV_per_angstrom": 0.094, "relaxation_settled": true, "thickest_mixed_layer_angstrom": 1.5, "contact_atoms": 73, "contact_atoms_over_3.6_angstrom_from_the_semiconductors": 45, "structure_from_the_learned_potential": {"lattice_angstrom": [[5.808, 0.0, 0.0], [2.884, 11.902, 0.0], [0.256, -0.339, 39.096]], "species": ["Ti", "Ti", "Ti", "Ti", "Ti", "Ti", "Ti", "Ti", "Os", "Os", "Os", "Os", "Os", "Os", "Os", "Os", "Ti", "Ti", "Ti", "Ti", "Ti", "Ti", "Ti", "O", "O", "O", "Ga", "O", "O", "O", "Ga", "O", "O", "Ti", "Ga", "O", "Ga", "Ga", "O", "Ga", "O", "O", "O", "Ga", "O", "O", "O", "O", "O", "O", "Ga", "O", "Ga", "Ga", "Ga", "Ga", "Ga", "Ga", "Ga", "O", "O", "O", "O", "O", "O", "Ga", "Ga", "Ga", "Ga", "O", "O", "O", "O", "O", "O", "Ga", "Ga", "Ga", "Ga", "O", "O", "O", "O", "O", "O", "Ga", "Ga", "Ga", "Ga", "O", "O", "O", "O", "O", "O", "Ga", "Ga", "Ga", "Ga", "O", "O", "O", "O", "O", "O", "Ga", "Ga", "Ga", "Ga", "O", "O", "O", "O", "O", "O", "Ga", "Ga", "Ga", "Ga", "O", "O", "O", "O", "O", "O", "Ga", "Ga", "Ga", "Ga", "O", "O", "O", "O", "O", "O", "Ga", "Ga", "Ga", "Ga", "O", "O", "O", "O", "O", "O", "Ga", "Ga", "Ga", "Ga", "O", "O", "O", "O", "O", "O", "Ga", "Ga", "O", "O", "O", "O", "O", "O", "Ga", "Ga", "O", "Ga", "Ga", "O", "Ga", "Ga", "O", "O", "O", "O", "Ti", "Ga", "O", "O", "O", "O", "O", "O", "Ti", "Ti", "Ti", "Ti", "Ti", "Ti", "Ti", "Ti", "Os", "Os", "Os", "Os", "Os", "Os", "Os", "Os", "Ti", "Ti", "Ti", "Ti", "Ti", "Ti", "Ti", "Ti", "Os", "Os", "Os", "Os", "Os", "Os", "Os", "Os", "Ti", "Ti", "Ti", "Ti", "Ti", "Ti", "Ti", "Ti", "Os", "Os", "Os", "Os", "Os", "Os", "Os", "Os"], "cartesian_positions_angstrom": [[4.14, 6.298, -16.002], [1.258, 3.348, -15.945], [4.164, 3.336, -15.944], [7.048, 6.317, -15.968], [4.168, 0.315, -15.881], [4.137, 9.278, -15.924], [1.258, 0.299, -15.864], [7.041, 9.28, -15.905], [2.71, 1.849, -14.362], [5.582, 7.781, -14.402], [2.69, 7.802, -14.391], [5.627, 1.838, -14.343], [2.69, 4.81, -14.317], [5.618, 4.786, -14.315], [5.604, 10.759, -14.231], [2.667, 10.737, -14.172], [4.13, 6.257, -12.903], [4.132, 9.187, -12.787], [1.305, 3.476, -12.713], [1.287, 0.282, -12.675], [6.981, 6.777, -12.67], [4.175, 0.325, -12.618], [4.176, 3.314, -12.57], [2.706, 1.884, -12.202], [5.675, 1.878, -12.16], [3.583, 9.019, -10.983], [5.672, 5.22, -10.848], [4.18, 3.987, -10.737], [1.349, 3.804, -10.714], [7.147, 11.728, -10.728], [3.006, 6.983, -10.746], [7.007, 7.943, -10.725], [1.385, 0.041, -10.711], [7.629, 9.815, -10.694], [1.268, 1.914, -10.349], [5.941, 9.754, -9.268], [4.392, 10.782, -9.245], [4.282, 0.936, -9.211], [2.772, 2.057, -9.181], [2.989, 4.086, -9.169], [2.83, 6.031, -9.142], [5.793, 5.941, -9.123], [2.684, 10.079, -9.022], [5.93, 7.817, -9.0], [5.824, 1.905, -9.014], [4.399, 11.826, -7.681], [1.566, 3.852, -7.691], [4.557, 7.948, -7.643], [4.163, 4.008, -7.641], [4.228, 0.041, -7.605], [5.797, 4.838, -7.631], [7.21, 8.043, -7.597], [2.977, 7.021, -7.599], [1.338, 1.858, -7.53], [7.326, 10.051, -7.503], [4.352, 10.847, -6.093], [4.329, 1.076, -6.071], [2.99, 4.068, -6.064], [5.717, 7.82, -6.025], [2.754, 9.949, -6.065], [5.939, 1.952, -6.075], [5.927, 9.828, -6.109], [2.747, 2.066, -6.113], [2.859, 5.998, -6.094], [5.857, 5.892, -6.115], [5.802, 4.873, -4.557], [2.89, 7.029, -4.557], [7.328, 10.013, -4.557], [1.364, 1.888, -4.557], [4.192, 3.996, -4.557], [4.5, 7.906, -4.557], [1.58, 3.888, -4.557], [7.111, 8.013, -4.557], [4.309, 0.045, -4.557], [4.382, 11.857, -4.557], [4.339, 10.824, -3.038], [4.352, 1.078, -3.038], [2.982, 4.062, -3.038], [5.709, 7.839, -3.038], [2.729, 9.947, -3.038], [5.962, 1.955, -3.038], [5.926, 9.839, -3.038], [2.766, 2.062, -3.038], [2.847, 5.996, -3.038], [5.844, 5.906, -3.038], [5.802, 4.873, -1.519], [2.89, 7.029, -1.519], [7.328, 10.013, -1.519], [1.364, 1.888, -1.519], [4.192, 3.996, -1.519], [4.5, 7.906, -1.519], [1.58, 3.888, -1.519], [7.111, 8.013, -1.519], [4.309, 0.045, -1.519], [4.382, 11.857, -1.519], [4.339, 10.824, 0.0], [4.352, 1.078, 0.0], [2.982, 4.062, 0.0], [5.709, 7.839, 0.0], [2.729, 9.947, 0.0], [5.962, 1.955, 0.0], [5.926, 9.839, 0.0], [2.766, 2.062, 0.0], [2.847, 5.996, 0.0], [5.844, 5.906, 0.0], [5.802, 4.873, 1.519], [2.89, 7.029, 1.519], [7.328, 10.013, 1.519], [1.364, 1.888, 1.519], [4.192, 3.996, 1.519], [4.5, 7.906, 1.519], [1.58, 3.888, 1.519], [7.111, 8.013, 1.519], [4.309, 0.045, 1.519], [4.382, 11.857, 1.519], [4.339, 10.824, 3.038], [4.352, 1.078, 3.038], [2.982, 4.062, 3.038], [5.709, 7.839, 3.038], [2.729, 9.947, 3.038], [5.962, 1.955, 3.038], [5.926, 9.839, 3.038], [2.766, 2.062, 3.038], [2.847, 5.996, 3.038], [5.844, 5.906, 3.038], [5.802, 4.873, 4.557], [2.89, 7.029, 4.557], [7.328, 10.013, 4.557], [1.364, 1.888, 4.557], [4.192, 3.996, 4.557], [4.5, 7.906, 4.557], [1.58, 3.888, 4.557], [7.111, 8.013, 4.557], [4.309, 0.045, 4.557], [4.382, 11.857, 4.557], [4.352, 10.855, 6.11], [4.342, 1.041, 6.109], [2.976, 4.043, 6.016], [5.709, 7.87, 6.027], [2.739, 9.972, 6.107], [5.954, 1.925, 6.101], [5.938, 9.859, 6.121], [2.757, 2.037, 6.117], [2.837, 5.987, 6.084], [5.864, 5.934, 6.068], [1.346, 1.824, 7.579], [5.806, 4.867, 7.536], [7.362, 10.067, 7.6], [2.891, 7.048, 7.563], [4.209, 3.97, 7.532], [4.491, 7.945, 7.568], [1.563, 3.847, 7.602], [7.136, 8.068, 7.643], [4.302, 0.067, 7.706], [4.39, 11.82, 7.714], [2.978, 4.038, 8.959], [5.716, 7.88, 9.014], [5.872, 5.941, 9.046], [2.864, 5.987, 9.086], [5.918, 1.908, 9.134], [2.763, 9.991, 9.188], [2.757, 2.026, 9.176], [5.935, 9.871, 9.207], [4.324, 1.013, 9.318], [4.362, 10.886, 9.339], [4.264, 3.972, 10.459], [5.848, 4.866, 10.509], [1.307, 1.903, 10.57], [1.581, 3.862, 10.543], [2.935, 7.049, 10.574], [7.344, 10.02, 10.625], [4.547, 7.892, 10.591], [7.167, 8.012, 10.668], [1.512, 0.041, 10.936], [4.362, 0.024, 10.939], [3.067, 4.006, 11.914], [5.79, 7.777, 12.036], [5.883, 5.844, 12.048], [2.919, 5.931, 12.058], [5.937, 9.915, 12.118], [2.828, 9.939, 12.176], [2.899, 2.088, 12.17], [5.981, 2.02, 12.197], [2.952, 0.038, 12.635], [0.058, 0.017, 12.707], [4.33, 9.462, 13.525], [4.415, 5.857, 13.558], [4.494, 2.514, 13.592], [1.504, 5.89, 13.574], [7.314, 9.406, 13.634], [1.486, 2.539, 13.678], [5.838, 7.535, 14.943], [2.972, 4.382, 15.062], [2.94, 7.518, 15.105], [5.874, 4.391, 15.157], [5.831, 10.558, 15.286], [2.951, 10.557, 15.305], [2.978, 1.355, 15.324], [5.866, 1.362, 15.34], [4.405, 5.969, 16.683], [1.502, 5.972, 16.691], [4.395, 8.954, 16.74], [7.294, 8.954, 16.751], [4.415, 2.959, 16.784], [1.52, 2.96, 16.795], [1.516, 0.007, 16.955], [7.295, 11.904, 16.954], [2.944, 10.408, 18.456], [5.847, 10.407, 18.458], [2.965, 1.499, 18.48], [2.96, 4.475, 18.326], [2.948, 7.446, 18.319], [5.869, 1.498, 18.477], [5.863, 4.473, 18.337], [5.85, 7.445, 18.306], [1.514, 0.006, 20.072], [4.418, 0.006, 20.065], [4.416, 2.994, 19.986], [4.404, 5.959, 19.903], [4.397, 8.916, 19.969], [1.511, 2.998, 19.99], [1.501, 5.962, 19.906], [7.302, 8.917, 19.967], [2.944, 10.403, 21.61], [5.852, 10.404, 21.607], [2.965, 1.492, 21.642], [2.955, 4.48, 21.545], [2.943, 7.443, 21.537], [5.872, 1.492, 21.643], [5.864, 4.481, 21.548], [5.851, 7.443, 21.532]]}, "structure_relaxed_in_r2scan": {"lattice_angstrom": [[5.808, 0.0, 0.0], [2.884, 11.902, 0.0], [0.231, -0.35, 39.122]], "species": ["Ti", "Ti", "Ti", "Ti", "Ti", "Ti", "Ti", "Ti", "Os", "Os", "Os", "Os", "Os", "Os", "Os", "Os", "Ti", "Ti", "Ti", "Ti", "Ti", "Ti", "Ti", "O", "O", "O", "Ga", "O", "O", "O", "Ga", "O", "O", "Ti", "Ga", "O", "Ga", "Ga", "O", "Ga", "O", "O", "O", "Ga", "O", "O", "O", "O", "O", "O", "Ga", "O", "Ga", "Ga", "Ga", "Ga", "Ga", "Ga", "Ga", "O", "O", "O", "O", "O", "O", "Ga", "Ga", "Ga", "Ga", "O", "O", "O", "O", "O", "O", "Ga", "Ga", "Ga", "Ga", "O", "O", "O", "O", "O", "O", "Ga", "Ga", "Ga", "Ga", "O", "O", "O", "O", "O", "O", "Ga", "Ga", "Ga", "Ga", "O", "O", "O", "O", "O", "O", "Ga", "Ga", "Ga", "Ga", "O", "O", "O", "O", "O", "O", "Ga", "Ga", "Ga", "Ga", "O", "O", "O", "O", "O", "O", "Ga", "Ga", "Ga", "Ga", "O", "O", "O", "O", "O", "O", "Ga", "Ga", "Ga", "Ga", "O", "O", "O", "O", "O", "O", "Ga", "Ga", "Ga", "Ga", "O", "O", "O", "O", "O", "O", "Ga", "Ga", "O", "O", "O", "O", "O", "O", "Ga", "Ga", "O", "Ga", "Ga", "O", "Ga", "Ga", "O", "O", "O", "O", "Ti", "Ga", "O", "O", "O", "O", "O", "O", "Ti", "Ti", "Ti", "Ti", "Ti", "Ti", "Ti", "Ti", "Os", "Os", "Os", "Os", "Os", "Os", "Os", "Os", "Ti", "Ti", "Ti", "Ti", "Ti", "Ti", "Ti", "Ti", "Os", "Os", "Os", "Os", "Os", "Os", "Os", "Os", "Ti", "Ti", "Ti", "Ti", "Ti", "Ti", "Ti", "Ti", "Os", "Os", "Os", "Os", "Os", "Os", "Os", "Os"], "cartesian_positions_angstrom": [[4.173, 6.3, -15.968], [1.286, 3.328, -15.942], [4.191, 3.337, -15.936], [7.079, 6.3, -15.961], [4.195, 0.329, -15.895], [4.166, 9.293, -15.937], [1.289, 0.308, -15.864], [7.067, 9.28, -15.91], [2.749, 1.852, -14.396], [5.606, 7.764, -14.369], [2.714, 7.771, -14.362], [5.653, 1.841, -14.378], [2.717, 4.804, -14.308], [5.65, 4.784, -14.319], [5.637, 10.767, -14.263], [2.696, 10.744, -14.214], [4.188, 6.204, -12.895], [4.154, 9.214, -12.83], [1.351, 3.432, -12.716], [1.33, 0.313, -12.683], [7.022, 6.795, -12.675], [4.203, 0.353, -12.596], [4.2, 3.272, -12.559], [2.735, 1.858, -12.23], [5.711, 1.864, -12.171], [3.64, 9.056, -10.985], [5.689, 5.194, -10.834], [4.221, 3.945, -10.686], [1.383, 3.794, -10.669], [7.166, 11.744, -10.688], [3.052, 6.988, -10.74], [7.034, 7.987, -10.71], [1.388, 0.065, -10.68], [7.702, 9.829, -10.707], [1.225, 1.914, -10.348], [5.95, 9.771, -9.165], [4.4, 10.792, -9.25], [4.262, 0.952, -9.203], [2.736, 2.052, -9.121], [2.984, 4.078, -9.215], [2.827, 6.022, -9.13], [5.813, 5.957, -9.103], [2.716, 10.056, -8.987], [5.944, 7.829, -9.028], [5.809, 1.916, -8.973], [4.393, 11.834, -7.661], [1.56, 3.865, -7.628], [4.559, 7.919, -7.624], [4.154, 4.024, -7.636], [4.231, 0.045, -7.593], [5.79, 4.854, -7.634], [7.195, 8.027, -7.561], [2.969, 7.008, -7.602], [1.337, 1.864, -7.536], [7.305, 10.051, -7.536], [4.34, 10.843, -6.109], [4.332, 1.078, -6.083], [2.98, 4.068, -6.101], [5.716, 7.823, -6.058], [2.732, 9.965, -6.054], [5.944, 1.942, -6.048], [5.921, 9.832, -6.073], [2.75, 2.066, -6.073], [2.859, 5.999, -6.074], [5.847, 5.893, -6.091], [5.802, 4.873, -4.557], [2.89, 7.029, -4.557], [7.328, 10.013, -4.557], [1.364, 1.888, -4.557], [4.192, 3.996, -4.557], [4.5, 7.906, -4.557], [1.58, 3.888, -4.557], [7.111, 8.013, -4.557], [4.309, 0.045, -4.557], [4.382, 11.857, -4.557], [4.339, 10.824, -3.038], [4.352, 1.078, -3.038], [2.982, 4.062, -3.038], [5.709, 7.839, -3.038], [2.729, 9.947, -3.038], [5.962, 1.955, -3.038], [5.926, 9.839, -3.038], [2.766, 2.062, -3.038], [2.847, 5.996, -3.038], [5.844, 5.906, -3.038], [5.802, 4.873, -1.519], [2.89, 7.029, -1.519], [7.328, 10.013, -1.519], [1.364, 1.888, -1.519], [4.192, 3.996, -1.519], [4.5, 7.906, -1.519], [1.58, 3.888, -1.519], [7.111, 8.013, -1.519], [4.309, 0.045, -1.519], [4.382, 11.857, -1.519], [4.339, 10.824, 0.0], [4.352, 1.078, 0.0], [2.982, 4.062, 0.0], [5.709, 7.839, 0.0], [2.729, 9.947, 0.0], [5.962, 1.955, 0.0], [5.926, 9.839, 0.0], [2.766, 2.062, 0.0], [2.847, 5.996, 0.0], [5.844, 5.906, 0.0], [5.802, 4.873, 1.519], [2.89, 7.029, 1.519], [7.328, 10.013, 1.519], [1.364, 1.888, 1.519], [4.192, 3.996, 1.519], [4.5, 7.906, 1.519], [1.58, 3.888, 1.519], [7.111, 8.013, 1.519], [4.309, 0.045, 1.519], [4.382, 11.857, 1.519], [4.339, 10.824, 3.038], [4.352, 1.078, 3.038], [2.982, 4.062, 3.038], [5.709, 7.839, 3.038], [2.729, 9.947, 3.038], [5.962, 1.955, 3.038], [5.926, 9.839, 3.038], [2.766, 2.062, 3.038], [2.847, 5.996, 3.038], [5.844, 5.906, 3.038], [5.802, 4.873, 4.557], [2.89, 7.029, 4.557], [7.328, 10.013, 4.557], [1.364, 1.888, 4.557], [4.192, 3.996, 4.557], [4.5, 7.906, 4.557], [1.58, 3.888, 4.557], [7.111, 8.013, 4.557], [4.309, 0.045, 4.557], [4.382, 11.857, 4.557], [4.349, 10.849, 6.127], [4.344, 1.044, 6.125], [2.969, 4.043, 6.036], [5.713, 7.876, 6.056], [2.73, 9.979, 6.088], [5.963, 1.913, 6.081], [5.935, 9.86, 6.077], [2.758, 2.036, 6.073], [2.837, 5.993, 6.069], [5.856, 5.936, 6.051], [1.345, 1.821, 7.598], [5.804, 4.882, 7.543], [7.365, 10.065, 7.625], [2.891, 7.046, 7.568], [4.206, 3.989, 7.506], [4.495, 7.936, 7.559], [1.564, 3.862, 7.552], [7.129, 8.062, 7.603], [4.302, 0.062, 7.688], [4.383, 11.814, 7.7], [2.974, 4.03, 8.959], [5.715, 7.89, 9.041], [5.878, 5.952, 9.032], [2.862, 5.99, 9.071], [5.917, 1.899, 9.105], [2.764, 9.994, 9.174], [2.752, 2.026, 9.109], [5.936, 9.872, 9.16], [4.317, 1.013, 9.322], [4.364, 10.898, 9.359], [4.281, 3.961, 10.381], [5.853, 4.861, 10.503], [1.282, 1.903, 10.585], [1.576, 3.853, 10.469], [2.918, 7.046, 10.579], [7.35, 10.045, 10.646], [4.527, 7.891, 10.572], [7.153, 8.012, 10.636], [1.517, 0.055, 10.912], [4.358, 0.04, 10.912], [3.088, 4.001, 11.875], [5.764, 7.773, 12.021], [5.889, 5.84, 12.032], [2.912, 5.911, 12.034], [5.961, 9.918, 12.091], [2.828, 9.962, 12.166], [2.884, 2.119, 12.17], [5.981, 2.036, 12.19], [2.954, 0.056, 12.693], [0.052, 0.044, 12.787], [4.317, 9.427, 13.499], [4.438, 5.812, 13.573], [4.49, 2.575, 13.593], [1.525, 5.848, 13.584], [7.328, 9.379, 13.612], [1.469, 2.606, 13.672], [5.842, 7.54, 14.891], [2.969, 4.377, 15.088], [2.956, 7.495, 15.063], [5.869, 4.39, 15.119], [5.817, 10.582, 15.161], [2.957, 10.482, 15.329], [2.994, 1.353, 15.246], [5.875, 1.398, 15.348], [4.411, 5.957, 16.699], [1.501, 5.965, 16.688], [4.411, 8.938, 16.736], [7.296, 8.939, 16.732], [4.414, 2.939, 16.79], [1.52, 2.943, 16.794], [1.524, -0.001, 16.923], [7.301, 11.888, 16.916], [2.949, 10.393, 18.444], [5.851, 10.39, 18.443], [2.968, 1.489, 18.475], [2.961, 4.474, 18.341], [2.954, 7.434, 18.319], [5.871, 1.484, 18.475], [5.864, 4.468, 18.344], [5.856, 7.428, 18.332], [1.516, -0.009, 20.054], [4.422, -0.009, 20.045], [4.418, 2.984, 20.002], [4.408, 5.95, 19.942], [4.401, 8.905, 19.983], [1.512, 2.986, 20.0], [1.506, 5.952, 19.937], [7.308, 8.906, 19.985], [2.948, 10.397, 21.607], [5.857, 10.396, 21.601], [2.97, 1.483, 21.626], [2.96, 4.471, 21.563], [2.95, 7.436, 21.566], [5.874, 1.484, 21.626], [5.868, 4.473, 21.565], [5.858, 7.438, 21.562]]}}], "notes_on_the_results": {"notes": ["in cell 1 one or more of the contact's atoms have at least four O neighbours, as in their oxide, which the mixed layer's thickness can miss; the barrier is that of this reacted interface", "in cell 1 the two interfaces together hold much more O than the semiconductor's formula gives, as the search could add and remove atoms; a real contact with less O to draw on could have another barrier", "at electron barriers under 0.31 eV the Fermi level is inside r²SCAN's own conduction band, whose electrons may hold the barrier up", "in its cell the two crystals have mixed, so the interface isn't abrupt: the barrier there is that of the mixed layer found, and not of the contact's own crystal and face, and the interface energy includes the heat of that reaction, as far as this thin cell and short search let it go", "the search could add or remove atoms at the chemical potentials given, as if from a reservoir, and the interface energy includes what that gained; had the two crystals been their only source, with pure elements left over, the same cells would give 1.48 J/m², or less if those elements reacted in turn", "the valence edge is the highest level on the k-mesh, without spin–orbit coupling, so the gap and the hole barrier may be a little over this method's converged values"]}, "run_times": ["structure search with the learned potential PET-MAD (231 atoms): 1,455 s on 16 vCPUs (AMD EPYC).", "r²SCAN relaxation (231 atoms): 1,200 s on 16 vCPUs (Intel Xeon).", "r²SCAN single point (231 atoms): 628 s on 60 vCPUs (Intel Xeon)."]}